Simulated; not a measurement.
{"fragment": "O2", "formula": "O2", "covered_by": "O*, 10 in the cell, or 9.8 a nm²", "face": "Ru(0001)", "about": "Part of a network of reactions for the thermal atomic layer deposition of Ru on itself. The slab was cut from the crystal at rev-vdW-DF2's lattice (a = 2.711, c = 4.276 Å), and is 6.4 Å thick, with its lowest 50% of atoms held. In rev-vdW-DF2's tests of this slab with Cl, CO and an adatom, a finer k-mesh than the energies' moved an energy of adsorption by up to 0.01 eV (0.5%), a wider cell (where the site was the same) by 0.01 eV (0.6%), and more held layers by 0.07 eV (3.3%), where the percentages are of those energies' mean size.", "method": "Plane-wave PAW DFT in our DFT code. rev-vdW-DF2 made the structures and vibrations, from starts that learned potentials proposed, and r²SCAN+rVV10, optB88-vdW and RPBE are single points on those structures. optB88-vdW is close kin to rev-vdW-DF2, so their agreement shows little. RPBE has no dispersion, so it binds large fragments too weakly, to the slab and to each other. A star marks what is adsorbed. Energies are electronic, with no zero-point energy unless they say so. PET-MAD ran with D3 dispersion. The slab is Ru64, with its lowest 32 atoms held, in a cell of 1.02 nm² by 22.5 Å, with a dipole correction. Its k-mesh is 2×2 shifted for structures and 3×3 shifted for energies, which are extrapolated from a Gaussian smearing of 0.2 eV. Each energy had a search for lower electronic states. rev-vdW-DF2's also tested for a magnet, and the other methods have spin only where it found one. In a bond or a structure the slab's atoms are marked (s) and the layer's (l), and z is from the slab's highest atom under the layer alone. Atoms count as bonded within 1.22 times the sum of their covalent radii plus 0.1 Å, and hollows of different stacking aren't told apart. Wavenumbers are with the slab held still, so by the reduced mass the stretch of a bond to one of its atoms is too low, by up to about half where that atom is much the lighter. The layer is held still too, so the stretch of a heavy atom's bond to one of its light atoms can be several times too low. The layer's copies are spectators, and whatever the equation names is added to them. Every structure has that same count, which stay whole on the slab but are arranged anew, and its energy is taken against the layer alone, as its own search arranged it, which needn't be the lowest way. What is added can squeeze the spectators into the rest of a small cell, which can cost more than on a wide face at this coverage. Only a metal atom that is added, bare or in a complex, may bond to spectators, and not if one of its ligands is their like. Any other bond to one counts as another species, and so as another step. Whether such a layer would form, or last at a process's temperature, isn't tested here.", "the_layer_alone_in_rev-vdW-DF2": {"copies_by_their_bonds": {"O to 3 Ru": 10}}, "known_errors": ["Against 9 binding energies of H, O and small molecules on Ru, Rh and Ir, derived from measurements, the mean absolute error was 0.33 eV (29% of the mean size) in rev-vdW-DF2, 0.49 (43%) in r²SCAN+rVV10, 0.33 (29%) in optB88-vdW and 0.29 (25%) in RPBE. In rev-vdW-DF2, all of them were too strong. RPBE's error is mostly that of NH₃ and two alkanes, which it binds too weakly or not at all. In rev-vdW-DF2, 7 differences between them of over 0.2 eV (0.61 on average) were 25% off, and 100% had the right sign. So rev-vdW-DF2 missed our pass mark (0.2 eV and 25%, with differences under 50% off and 85% right in sign). Trends between faces are barely tested. No measured case had a halogen, a precursor or a large ligand, or was on Mo or a compound.", "That check is of clean faces. Among spectators only two values were checked, water's binding among O on Ru and CO's barrier to burning among O on Rh (with 0.44 of a layer, against the measured 0.5), and the mean absolute error was 0.18 eV (20% of the mean size) in rev-vdW-DF2, 0.33 (37%) in r²SCAN+rVV10, 0.18 (21%) in optB88-vdW and 0.27 (30%) in RPBE. These are too few for a pass.", "A lower arrangement may exist. A fragment that is no step's reactant has seldom had such a start.", "Of 161 random states and tops on covered faces, a search twice as long from another seed found one lower by over 0.1 eV for 29 (18%), by 1.12 eV at most, and only a higher one for 25. It found one for 1 of the 2 that had none.", "In 14 random cases with no spin in the narrower cells, VASP's r²SCAN+rVV10 gave the saddles' heights over their two ends within 0.008 eV of this program's on average (1.0% of their mean size), and 0.04 eV at worst."], "search": "The learned potential PET-MAD relaxed 56 starts, and then 32 changes to the lowest. The starts brought the free molecule down onto the layer or into a hole in it, or took its poses from the clean face, so a lower form may lie behind a barrier. One more had DFT's state on the clean face, held while the spectators settled. Another learned potential relaxed the lowest again. DFT relaxed 6 of the proposed structures.", "reaction": "O2(g) → O2*", "its_energy_eV": {"covered": {"rev-vdW-DF2": -1.36, "r²SCAN+rVV10": -1.37, "optB88-vdW": -1.36, "RPBE": -0.43, "range": "0.94 eV, 83% of their mean size (0.01 eV without RPBE)", "signs": "agree"}}, "in_rev-vdW-DF2": {"bonded": "O to 1 Ru; O to 2 Ru", "bonds_to_the_slab_Å": {"O1–Ru(s)": [1.98], "O2–Ru(s)": [2.12, 2.12]}, "own_bonds_Å": {"O1–O2": 1.44}, "bader_charge_e": -0.77, "bader_charges_e": {"O1": -0.37, "O2": -0.4}, "work_function_eV": {"the_layer_alone": 6.38, "with_it": 6.61}, "wavenumbers_cm-1": "189 215 344 424 501 700", "to_the_nearest_spectators_Å": ["O2–O(l) 2.89", "O2–O(l) 2.91", "O1–O(l) 3.37"], "structure_Å": "O1 0.00 0.00 1.77; O2 -0.02 1.43 1.61; Ru(s) -0.02 -0.46 -0.15; Ru(s) -1.29 1.83 -0.04; Ru(s) 1.25 1.83 -0.04; O(l) -2.64 2.58 1.20; O(l) 2.60 2.63 1.18; O(l) 2.63 -2.02 1.17"}, "notes": ["So that value says nothing of the layer's effect, and isn't given."], "run_times": ["a search for a fragment's layers with the learned potential PET-MAD (82 atoms): 707 s on 16 vCPUs (AMD EPYC).", "anneals by molecular dynamics, and relaxations with a learned potential, and not DFT (74 atoms): 107 s on one shared H100.", "relaxations with a learned potential, and not DFT, 2 runs (74 to 76 atoms): 1 s each on one shared H100.", "rev-vdW-DF2 relaxation of a slab in our DFT code, 10 runs (74 to 76 atoms): 36 to 161 s each on 16 vCPUs (AMD EPYC, Intel Xeon).", "rev-vdW-DF2 single point on a slab in our DFT code, with a search for lower electronic states, 3 runs (74 to 76 atoms): 18 to 562 s each on 16 vCPUs (AMD EPYC, Intel Xeon).", "a search for a fragment's poses with the learned potential PET-MAD (66 atoms): 117 s on 16 vCPUs (AMD EPYC).", "a search for a fragment's poses among spectators with the learned potential PET-MAD (76 atoms): 97 s on 16 vCPUs (AMD EPYC).", "a search for spectators' places around a held fragment with the learned potential PET-MAD (76 atoms): 65 s on 16 vCPUs (AMD EPYC).", "r²SCAN+rVV10 single point on a slab in our DFT code, with a search for lower electronic states, 2 runs (74 to 76 atoms): 125 to 427 s each on 16 vCPUs (AMD EPYC, Intel Xeon).", "optB88-vdW single point on a slab in our DFT code, with a search for lower electronic states, 2 runs (74 to 76 atoms): 40 to 43 s each on 16 vCPUs (AMD EPYC).", "RPBE single point on a slab in our DFT code, with a search for lower electronic states, 2 runs (74 to 76 atoms): 33 to 35 s each on 16 vCPUs (AMD EPYC).", "rev-vdW-DF2 force constants of an adsorbate by finite differences in our DFT code (76 atoms): 148 s on 16 vCPUs (AMD EPYC)."]}